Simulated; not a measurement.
{"material": "amorphous SiO₂/largely crystalline HfO₂ with an oxide layer of 75% Te and 25% Sr", "family": "dipole layers between amorphous silica and largely crystalline hafnia", "design": {"dopant": "Sr", "codopant": "Te", "share": 75}, "added_cations_1e14_per_cm2": {"Sr": 1.81, "Te": 5.44}, "method": "Learned potentials made this structure. NEP89 quenched the two films, and PET-MAD relaxed them, and then, with every mass set to 25 u, melted the middle of the stack at 5000 K, held it at 3200 K for 4.5 ps, cooled it to 1400 K in 9 ps and then to 100 K, and relaxed it. r²SCAN at 500 eV (PAW, Γ point, dipole correction) then relaxed it for up to 12 steps, towards 0.12 eV/Å. Atoms tagged 0 stayed where the potentials put them, and those tagged 2 moved as one body. The undoped stacks' and crystalline oxides' values were calculated beforehand in the DFT code, with the same PAW files. A threshold shift is the vacuum step of a blank, which is the same stack with a layer of HfO₂, less this stack's.", "check_against_measurements": "This method missed its check: for six elements, differences between mean shifts were 0.32 V off, where 0.25 was allowed and predicting no change gives 0.44. That supports a large change's direction, and not its size. The other quantities are unchecked. Measured with Sr alone, in other stacks: the most negative of five caps of unknown dose (Kirsch et al., Applied Physics Letters, 2008), whose shifts were 0.25 to 0.6 V in size (Sivasubramani et al., VLSI Symposium 2007). No measured shift was compared for Te.", "limits": "There is no silicon channel, gate metal or fixed charge, and the layer was put at the interface by hand. The potentials have no explicit long-range electrostatics. PET-MAD's energies favour large dipoles more than r²SCAN's do, so it probably exaggerates differences between layers. The slab's free faces can set its gap. The melt's height is fixed by an assumed volume for each oxide, which the added thickness mostly repeats.", "note": "This is one small glass. Its step scatters from glass to glass by 0.6 to 1.2 V, depending on the layer, so only the mean of many is a prediction. A state's shares are as the DFT code divides it among the atoms, and another division would give other shares.", "zero_of_the_shifts": "The blank only adds HfO₂ to HfO₂, which should shift nothing, yet its vacuum step lies 0.26 ± 0.05 V from that of the stack with no layer, for an unknown cause. So the zero of these shifts is unsure by about that much, and those from the blank were mostly more negative than the measured ones.", "threshold_shift_of_all_cells_V": {"mean": -0.873, "standard_error": 0.079, "cells": 127, "mean_from_the_stack_with_no_layer": -0.61}, "r2SCAN": {"vacuum_step_hafnia_less_silica_eV": -1.266, "slab_gap_eV": 3.752, "highest_filled_state_shares": {"Si": 0.04, "O": 0.93, "Hf": 0.0, "Sr": 0.01, "Te": 0.03}, "lowest_empty_state_shares": {"Si": 0.03, "O": 0.49, "Hf": 0.0, "Sr": 0.0, "Te": 0.47}, "threshold_shift_V": -0.428, "largest_force_left_eV_per_angstrom": 0.071, "dopants": {"Sr": {"effective_coordination_number": 6.0, "oxygen_bond_angstrom": 2.608, "share_of_its_oxygens_on_Si": 0.33, "share_of_its_oxygens_on_Hf": 0.83}, "Te": {"effective_coordination_number": 3.15, "oxygen_bond_angstrom": 1.918, "share_of_its_oxygens_on_Si": 0.7, "share_of_its_oxygens_on_Hf": 0.2}}, "Si_O_Si_bridges": 37, "oxygens_on_one_Si": 22, "O_O_bonds": 0}, "structure_from_the_learned_potentials": {"cell_angstrom": [10.5, 10.5, 30.0], "elements": "Si O O O O O Si O O O O O Si Si O Si O O O Si O O O Si O Si Si Si O O Si Si O Si Si Si O O O Si Si O Si O O Si O O O O O Si O Si O O O O Si O Si O Si O O O O O O O O O O O O O O O Hf Hf O O O O O Hf Hf Hf Hf O O O O O O O Hf O Hf Hf O Hf O Hf Hf O O O O O Hf O O O O O O Hf O O O Hf O O Hf Hf O Hf O O Hf O Hf Hf O Hf O O O O O O Hf Hf O Sr O O O O Te Te Te O O O Sr Te O O O O Te O O Te", "tags": "1101111100111111100001001000011101100010000010000010101010100010111001111112221212212121112122112122222122211121121221121211111222122122111222111111111111111111111111", "positions_angstrom": [[1.207, 5.869, 13.68], [0.758, 9.798, 11.773], [5.498, 1.942, 7.925], [6.422, 0.147, 11.576], [5.627, 10.47, 14.285], [3.209, 6.75, 10.616], [2.118, 6.389, 9.494], [1.92, 2.069, 14.503], [8.62, 5.064, 6.825], [3.021, 6.167, 8.131], [3.848, 1.743, 10.052], [6.38, 7.148, 17.9], [6.972, 9.186, 11.084], [4.95, 4.756, 12.777], [4.484, 8.866, 16.921], [9.795, 6.907, 17.393], [8.382, 5.792, 9.338], [2.45, 4.68, 5.922], [6.457, 4.384, 8.154], [3.416, 8.642, 6.386], [3.221, 0.674, 7.565], [6.181, 7.776, 15.15], [1.993, 8.897, 7.182], [6.089, 3.212, 7.103], [9.131, 10.14, 18.726], [8.752, 9.887, 7.447], [2.376, 6.126, 6.616], [6.188, 8.374, 7.937], [5.011, 3.895, 6.099], [4.086, 3.978, 11.636], [5.906, 8.211, 16.705], [3.668, 2.398, 11.528], [9.232, 0.253, 6.148], [7.321, 8.256, 14.051], [8.924, 5.738, 14.872], [0.744, 7.982, 7.709], [3.233, 3.182, 7.918], [9.786, 8.64, 7.62], [1.143, 7.701, 9.245], [7.53, 5.58, 7.941], [8.826, 3.444, 6.726], [0.48, 1.343, 7.765], [0.002, 1.269, 6.206], [3.533, 9.895, 5.356], [0.91, 5.323, 9.873], [3.462, 3.5, 6.318], [7.404, 2.807, 6.255], [4.726, 8.61, 7.319], [8.807, 0.345, 8.766], [3.287, 2.171, 5.412], [4.652, 6.364, 12.665], [3.953, 1.818, 8.467], [8.6, 9.257, 10.868], [2.821, 0.724, 5.959], [1.507, 4.35, 13.327], [9.991, 2.781, 5.799], [2.109, 2.249, 11.918], [9.069, 2.975, 8.268], [5.952, 0.849, 13.023], [6.768, 6.92, 7.519], [9.789, 1.638, 8.825], [0.836, 6.633, 6.778], [1.225, 2.764, 13.163], [7.237, 9.408, 7.273], [4.617, 1.671, 12.579], [10.152, 1.652, 10.397], [6.526, 4.557, 12.562], [3.229, 7.18, 5.705], [1.272, 0.677, 5.444], [8.236, 6.891, 14.026], [6.778, 8.31, 12.48], [6.297, 8.633, 9.636], [8.899, 5.333, 21.063], [7.857, 1.357, 17.122], [6.207, 1.922, 20.768], [10.028, 5.32, 24.595], [1.971, 5.326, 24.634], [7.54, 3.578, 22.826], [2.638, 1.896, 19.191], [0.823, 0.071, 24.215], [1.053, 3.309, 19.06], [10.066, 3.57, 22.638], [1.973, 8.82, 24.634], [9.837, 8.368, 16.762], [4.773, 5.332, 24.576], [10.192, 10.292, 20.421], [3.404, 8.825, 23.1], [10.028, 3.77, 20.377], [2.215, 5.184, 18.765], [3.664, 8.868, 20.947], [4.775, 1.832, 24.578], [0.747, 8.559, 20.174], [10.065, 7.072, 22.638], [4.814, 7.077, 22.618], [9.167, 1.821, 20.684], [3.381, 6.801, 18.905], [8.656, 5.328, 23.122], [4.471, 4.317, 14.305], [8.656, 1.828, 23.122], [0.824, 7.073, 24.217], [7.542, 7.08, 22.827], [6.064, 0.08, 24.21], [4.773, 8.83, 24.574], [8.855, 10.196, 16.443], [0.825, 3.572, 24.217], [2.285, 0.072, 22.816], [4.813, 3.575, 22.621], [1.263, 0.58, 19.629], [6.055, 5.465, 19.97], [3.702, 5.279, 21.062], [6.066, 3.579, 24.209], [8.677, 3.836, 18.875], [0.026, 5.968, 14.738], [7.213, 5.33, 24.639], [3.632, 1.869, 20.994], [2.288, 3.575, 22.819], [10.029, 8.828, 24.594], [7.544, 8.727, 19.129], [4.04, 0.433, 18.863], [1.975, 1.822, 24.634], [6.693, 0.073, 19.269], [6.066, 7.08, 24.206], [8.247, 9.48, 14.604], [8.903, 6.981, 18.824], [4.615, 7.05, 20.482], [7.049, 5.082, 18.254], [7.085, 9.301, 17.084], [3.405, 1.825, 23.102], [7.216, 1.831, 24.644], [7.538, 0.082, 22.828], [5.063, 3.627, 20.471], [7.213, 8.831, 24.64], [3.404, 5.327, 23.102], [5.094, 0.071, 20.52], [2.285, 7.075, 22.815], [8.656, 8.831, 23.12], [8.755, 8.728, 20.95], [2.858, 4.734, 16.702], [0.719, 6.286, 17.778], [4.812, 0.078, 22.621], [10.033, 1.822, 24.59], [10.064, 0.068, 22.635], [10.123, 6.997, 20.581], [7.648, 1.872, 19.086], [0.117, 0.657, 16.119], [2.456, 9.01, 18.392], [2.538, 1.603, 17.088], [6.231, 3.25, 18.671], [5.844, 4.765, 16.647], [9.439, 5.143, 11.953], [4.311, 5.528, 15.822], [8.144, 3.419, 12.69], [9.799, 6.311, 10.59], [1.178, 6.792, 12.3], [7.12, 1.954, 13.478], [2.571, 6.622, 14.222], [5.253, 0.783, 16.534], [1.043, 2.28, 16.182], [6.066, 8.506, 20.407], [8.756, 5.867, 16.529], [10.172, 2.394, 13.152], [3.644, 3.692, 19.036], [3.098, 7.468, 12.426], [0.891, 5.458, 20.366], [8.475, 4.232, 14.42], [9.714, 0.203, 11.765]]}, "structure_after_r2SCAN": {"cell_angstrom": [10.5, 10.5, 30.0], "elements": "Si O O O O O Si O O O O O Si Si O Si O O O Si O O O Si O Si Si Si O O Si Si O Si Si Si O O O Si Si O Si O O Si O O O O O Si O Si O O O O Si O Si O Si O O O O O O O O O O O O O O O Hf Hf O O O O O Hf Hf Hf Hf O O O O O O O Hf O Hf Hf O Hf O Hf Hf O O O O O Hf O O O O O O Hf O O O Hf O O Hf Hf O Hf O O Hf O Hf Hf O Hf O O O O O O Hf Hf O Sr O O O O Te Te Te O O O Sr Te O O O O Te O O Te", "tags": "1101111100111111100001001000011101100010000010000010101010100010111001111112221212212121112122112122222122211121121221121211111222122122111222111111111111111111111111", "positions_angstrom": [[1.214, 5.532, 13.649], [0.688, 9.686, 11.719], [5.498, 1.942, 7.925], [6.404, -0.096, 11.52], [5.558, 10.084, 14.133], [3.15, 6.73, 10.633], [2.095, 6.367, 9.48], [1.81, 1.678, 14.276], [8.62, 5.064, 6.825], [3.021, 6.167, 8.131], [3.89, 1.547, 10.013], [6.153, 6.553, 17.619], [6.965, 8.974, 10.991], [4.871, 4.491, 12.7], [4.382, 8.314, 16.548], [9.653, 6.391, 17.185], [8.388, 5.796, 9.322], [2.45, 4.68, 5.922], [6.457, 4.384, 8.154], [3.416, 8.642, 6.386], [3.221, 0.674, 7.565], [6.125, 7.217, 14.826], [1.993, 8.897, 7.182], [6.089, 3.212, 7.103], [8.856, 9.621, 18.463], [8.752, 9.887, 7.447], [2.376, 6.126, 6.616], [6.188, 8.374, 7.937], [5.011, 3.895, 6.099], [4.03, 3.729, 11.541], [5.795, 7.627, 16.38], [3.625, 2.153, 11.482], [9.232, 0.253, 6.148], [7.277, 7.78, 13.788], [8.873, 5.323, 14.645], [0.744, 7.982, 7.709], [3.233, 3.182, 7.918], [9.786, 8.64, 7.62], [1.11, 7.667, 9.246], [7.53, 5.58, 7.941], [8.826, 3.444, 6.726], [0.48, 1.343, 7.765], [0.002, 1.269, 6.206], [3.533, 9.895, 5.356], [0.913, 5.256, 9.804], [3.462, 3.5, 6.318], [7.404, 2.807, 6.255], [4.726, 8.61, 7.319], [8.807, 0.345, 8.766], [3.287, 2.171, 5.412], [4.564, 6.091, 12.608], [3.953, 1.818, 8.467], [8.58, 9.062, 10.75], [2.821, 0.724, 5.959], [1.486, 4.037, 13.195], [9.991, 2.781, 5.799], [2.051, 1.989, 11.748], [9.069, 2.975, 8.268], [5.88, 0.557, 12.95], [6.768, 6.92, 7.519], [9.789, 1.638, 8.825], [0.836, 6.633, 6.778], [1.147, 2.47, 12.986], [7.237, 9.408, 7.273], [4.541, 1.393, 12.536], [10.157, 1.589, 10.388], [6.452, 4.292, 12.468], [3.229, 7.18, 5.705], [1.272, 0.677, 5.444], [8.254, 6.459, 13.72], [6.735, 7.942, 12.246], [6.23, 8.534, 9.583], [8.668, 4.695, 20.657], [7.713, 0.772, 16.792], [6.005, 1.211, 20.443], [9.782, 4.658, 24.207], [1.725, 4.664, 24.246], [7.294, 2.916, 22.438], [2.413, 1.226, 18.845], [0.577, -0.592, 23.827], [0.9, 2.696, 18.786], [9.82, 2.907, 22.25], [1.727, 8.157, 24.246], [9.845, 7.859, 16.587], [4.527, 4.67, 24.188], [10.014, 9.642, 20.107], [3.158, 8.162, 22.712], [9.829, 3.124, 20.048], [2.128, 4.533, 18.695], [3.432, 8.199, 20.572], [4.529, 1.169, 24.19], [0.553, 7.934, 19.854], [9.819, 6.41, 22.25], [4.568, 6.414, 22.23], [8.956, 1.178, 20.374], [3.249, 6.198, 18.506], [8.41, 4.665, 22.734], [4.341, 3.982, 14.171], [8.41, 1.165, 22.734], [0.578, 6.41, 23.829], [7.296, 6.417, 22.439], [5.818, -0.582, 23.822], [4.527, 8.167, 24.186], [8.75, 9.66, 16.179], [0.579, 2.909, 23.829], [2.039, -0.59, 22.428], [4.567, 2.913, 22.234], [0.973, -0.056, 19.139], [5.856, 4.814, 19.686], [3.398, 4.648, 20.594], [5.82, 2.916, 23.821], [8.54, 3.176, 18.506], [-0.022, 5.552, 14.646], [6.967, 4.667, 24.251], [3.41, 1.188, 20.626], [2.042, 2.913, 22.432], [9.783, 8.166, 24.206], [7.333, 8.145, 18.826], [3.741, -0.277, 18.515], [1.729, 1.159, 24.246], [6.354, -0.543, 18.783], [5.82, 6.417, 23.818], [8.188, 9.006, 14.333], [8.647, 6.426, 18.528], [4.443, 6.439, 20.096], [6.918, 4.461, 18.015], [7.051, 8.621, 16.756], [3.159, 1.162, 22.714], [6.97, 1.169, 24.256], [7.292, -0.581, 22.44], [4.906, 2.929, 20.113], [6.967, 8.168, 24.252], [3.158, 4.664, 22.714], [4.836, -0.599, 20.144], [2.039, 6.412, 22.427], [8.41, 8.168, 22.733], [8.556, 8.096, 20.591], [2.657, 4.176, 16.509], [0.493, 5.739, 17.787], [4.566, -0.585, 22.233], [9.787, 1.159, 24.203], [9.818, -0.594, 22.247], [9.968, 6.326, 20.195], [7.493, 1.172, 18.78], [-0.002, 0.139, 15.776], [2.183, 8.328, 17.911], [2.377, 1.046, 16.755], [6.113, 2.605, 18.407], [5.68, 4.121, 16.464], [9.439, 4.717, 11.739], [4.156, 5.022, 15.788], [8.0, 3.086, 12.517], [9.787, 6.107, 10.619], [1.179, 6.538, 12.333], [7.03, 1.674, 13.41], [2.534, 6.284, 14.265], [5.088, 0.242, 16.366], [0.884, 1.768, 15.916], [5.86, 7.925, 20.108], [8.612, 5.421, 16.274], [10.089, 2.11, 13.013], [3.506, 2.984, 18.683], [3.06, 7.246, 12.498], [0.711, 4.76, 20.215], [8.41, 3.831, 14.222], [9.639, 0.058, 11.656]]}, "run_times": ["melt and quench of 2 cells with the learned potential PET-MAD, 64 runs (166 atoms): 2,461 to 4,590 s each on 4 vCPUs (AMD EPYC, Intel Xeon).", "r²SCAN relaxation, 128 runs (166 atoms): 135 to 1,340 s each on 16 vCPUs (AMD EPYC, Intel Xeon).", "HSE06 single point, 3 runs (166 atoms): 553 to 999 s each on 16 vCPUs (AMD EPYC, Intel Xeon)."]}